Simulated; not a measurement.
{"formula": "La3InGe", "space_group": "Fmmm", "property": "Bader charges", "method": {"name": "r²SCAN, with Bader's analysis of the density", "program": "our DFT code", "known_error": "In our tests on over 100 crystals, our DFT code's and VASP's mean charges of an element differed by 0.01 e in the median, and by about 0.3 e at most, in perchlorates, where our DFT code's match a calculation with all the electrons."}, "notes": ["Sites are numbered by element in the order of the structure's list, and are given only where an element's atoms differ by 0.05 e or more.", "A Bader charge is not an oxidation state: in a salt it's usually smaller, and in an alloy it also counts how the atoms share the space.", "Our own script averages the atoms' charges, and gives any maximum of the density on a bond between two like atoms of a non-metal or metalloid to those atoms.", "Electrons between the atoms, as in an electride, count as an atom's unless the density has a maximum there."], "caution": "The crystal's structure or ground state is in some doubt; see the notes after the results.", "structure": {"cell": {"a": 7.388, "b": 9.794, "c": 16.71}, "sites": [["La", "8i", 0, 0, 0.1942], ["La", "16m", 0, 0.1981, 0.4004], ["In", "8g", 0.1949, 0, 0], ["Ge", "8f", 0.25, 0.25, 0.25]], "relaxed_in": "r²SCAN", "starting_structure": "a calculated one from the Alexandria database"}, "values": {"mean_charges_e": {"La": 1.09, "In": -1.51, "Ge": -1.75}, "charges_of_unlike_sites_e": {"La1": 1.17, "La2": 1.04}, "mean_basin_volumes_Å3": {"La": 27.0, "In": 37.6, "Ge": 32.6}}, "ground_state": {"method": "r²SCAN", "program": "our DFT code", "energy_above_hull_meV_per_atom": 49, "magnetic_order": "ferromagnetic", "kind_of_order_is_decided_in_this_method": false}, "notes_on_the_results": {"notes": ["The remaining notes are on the crystal's structure and ground state.", "Another structure of this formula, one from the Materials Project in space group Fmm2, lies 41 meV per atom below the crystal.", "The magnetic order is undecided, since the lowest states are too close to rank with confidence. DFT often gives a metal weak moments that the real one lacks, so this one's may not be real."]}, "run_times": {"this_property": ["Our DFT code, r²SCAN single point with Bader charges, 2 runs (10 atoms, 300 k-points, spin-polarised): 46 to 60 s each on 16 vCPUs (AMD EPYC)."]}}